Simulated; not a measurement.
{"formula": "KCaMnBr5", "space_group": "C2/c", "property": "relaxed structure and formation energy", "method": {"name": "r²SCAN+U+rVV10 (U = 1.7 eV on Mn)", "program": "dft", "known_error": "On oxides and halides with a U in our tests, it missed measured formation enthalpies by 0.03 eV per atom and volumes by 2% on average. Its competing phases and elements may have used any of our builds. Put on one zero, their energies agreed within 0.13 meV per atom in nine of ten, but about one magnetic run in fifty ended in another state."}, "notes": ["A learned potential took the relaxation's first steps, and DFT finished it. No distortion of lower symmetry was looked for, except any that an order of spins or orbitals brings, so the crystal may be unstable against one.", "The hull is built from a list of measured and predicted phases of these elements, in the same method. Most of those were relaxed by a learned potential and then loosely by DFT, which in a few left the potential's cell as it was.", "The energies of the metals with a U, and of O₂, F₂ and Cl₂, each have a shift that is fitted to measured formation enthalpies.", "A label such as Br1 counts that element's sites, in the structure's order.", "The formation energy is relative to bcc K, fcc Ca, Mn's fitted energy and solid Br₂.", "Our list of phases has no other structure of this formula, so none was compared.", "Its gap is called direct or indirect in the zone of the magnetic cell, which is twice as large as the crystal's primitive cell and folds its bands.", "In our tests on five chlorides and bromides, the gap in r²SCAN with a U was up to 1.5 eV too narrow.", "r²SCAN+U+rVV10 can choose the wrong magnetic order, or give one to a crystal that really has none."], "caution": "Some of these results are doubtful; see the notes after them.", "structure": {"cell": {"a": 9.266, "b": 12.472, "c": 10.126, "beta": 112.34}, "sites": [["K", "4e", 0, 0.3511, 0.25], ["Ca", "4a", 0, 0, 0], ["Mn", "4e", 0, 0.6824, 0.25], ["Br", "4e", 0, 0.093, 0.25], ["Br", "8f", 0.1307, 0.2066, 0.6217], ["Br", "8f", 0.1779, 0.4352, 0.9487]], "relaxed_in": "r²SCAN+U+rVV10 (U = 1.7 eV on Mn)", "before_relaxation": {"source": "a calculated one from the Alexandria database", "space_group": "C2/c", "cell": {"a": 9.534, "b": 12.677, "c": 10.461, "beta": 113.3}, "sites": [["K", "4e", 0, 0.344, 0.25], ["Ca", "4a", 0, 0, 0], ["Mn", "4e", 0, 0.6821, 0.25], ["Br", "4e", 0, 0.0863, 0.25], ["Br", "8f", 0.1208, 0.2082, 0.6216], ["Br", "8f", 0.1777, 0.4379, 0.9348]]}}, "values": {"formation_energy_eV_per_atom": -1.794, "energy_above_hull_meV_per_atom": 56, "band_gap_eV": 4.54, "gap_is_direct": true, "least_direct_gap_eV": 4.54, "density_g_per_cm3": 3.27, "volume_Å3_per_atom": 33.82, "magnetic_order": "antiferromagnetic", "kind_of_order_is_decided_in_this_method": false, "net_moment_μB_per_formula_unit": 0.0, "dimensions_of_bonding": 3, "is_polar": false, "nearest_neighbours_Å": {"Mn–Br": 2.5, "Ca–Br": 2.78, "K–Br": 3.22}, "neighbours": {"K": "9 Br (5 at 3.22 to 3.37 and 4 at 3.93 to 4.12 Å) and 1 Mn at 4.13 Å", "Ca": "6 Br (2 at 2.78, 2 at 2.91 and 2 at 2.94 Å) [CaBr₆ octahedron, angles 83 to 97°]", "Mn": "4 Br (2 at 2.50 and 2 at 2.53 Å) [MnBr₄ tetrahedron, angles 102 to 116°]", "Br1": "2 Ca at 2.78 Å (131° apart) and 1 K at 3.22 Å", "Br2": "1 Mn at 2.50 Å, 1 Ca at 2.91 Å and 2 K at 3.25 and 3.93 Å", "Br3": "1 Mn at 2.53 Å, 1 Ca at 2.94 Å and 2 K at 3.37 and 4.12 Å"}, "lowest_mixture_of_other_formulas": [{"formula": "KCaBr3", "space_group": "Cmcm", "share_of_atoms": 0.625, "formation_energy_eV_per_atom": -2.205, "structure_is_from": "the Materials Project"}, {"formula": "MnBr2", "space_group": "P-3m1", "share_of_atoms": 0.375, "formation_energy_eV_per_atom": -1.259, "structure_is_from": "the Materials Project"}], "energy_above_that_mixture_meV_per_atom": 56}, "notes_on_the_results": {"notes": ["The lowest orders that were compared lie within 1 meV per magnetic atom of each other, so in this method the crystal would order only below about 10 K, if at all, unless other pairs of spins couple more strongly.", "Through its 6 Br, Ca shares corners with 2 Ca (Ca–Br–Ca 131°) and 4 Mn. Through its 4 Br, Mn shares corners with 4 Ca. That count leaves out K.", "The magnetic order is undecided, since the lowest states are too close to rank with confidence.", "The gap depends on the order: in r²SCAN+U+rVV10 and on the same k-points, another state, with a net moment of 5.0 μB per formula unit, has a gap that is 0.25 eV narrower.", "Occupations of the d shells' natural orbitals, out of 1 for each spin, with U = 1.7 eV on Mn: Mn, majority 1.00 × 4, 0.99 and minority 0.08, 0.07, 0.06, 0.04, 0.03."]}, "run_times": {"relaxation_and_ground_state": ["The learned potential PET-OMat, first guess at the structure, which DFT may not use (16 atoms): 11 s on 4 vCPUs (Intel Xeon).", "r²SCAN+U+rVV10 single point, 11 runs (spin-polarised): from 12 s (32 atoms, 8 k-points, light settings) to 55 s (32 atoms, 48 k-points) on 16 vCPUs (Intel Xeon), summing to 3.6 min.", "r²SCAN+U+rVV10 single point, 5 runs (16 atoms, spin-polarised, light settings): from 15 s to 23 s (both of those: 16 k-points) on 4 vCPUs (Intel Xeon), summing to 95 s.", "r²SCAN+U+rVV10 relaxation (16 atoms, 3×3×3 k-mesh, spin-polarised, 6 steps): 30 s on 16 vCPUs (Intel Xeon).", "r²SCAN+U+rVV10 single point with band energies, 2 runs (32 atoms, 48 k-points, spin-polarised): 80 s (bands at 5 k-points) and 95 s (bands at 34 k-points) on 16 vCPUs (Intel Xeon).", "Together these used 2.0 vCPU-hours."]}}